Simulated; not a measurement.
{"formula": "K2Zn2AsP", "space_group": "P-6m2", "property": "Bader charges", "method": {"name": "r²SCAN+rVV10, with Bader's analysis of the density", "program": "our DFT code", "known_error": "In our tests on over 100 crystals, our DFT code's and VASP's mean charges of an element differed by 0.01 e in the median, and by about 0.3 e at most, in perchlorates, where our DFT code's match a calculation with all the electrons."}, "notes": ["Sites are numbered by element in the order of the structure's list, and are given only where an element's atoms differ by 0.05 e or more.", "A Bader charge is not an oxidation state: in a salt it's usually smaller, and in an alloy it also counts how the atoms share the space.", "Our own script averages the atoms' charges, and gives any maximum of the density on a bond between two like atoms of a non-metal or metalloid to those atoms."], "caution": "The crystal's structure or ground state is in some doubt; see the notes after the results.", "values": {"mean_charges_e": {"K": 0.76, "Zn": 0.4, "As": -1.12, "P": -1.21}, "charges_of_unlike_sites_e": {"Zn1": 0.45, "Zn2": 0.36}, "mean_basin_volumes_Å3": {"K": 21.3, "Zn": 19.1, "As": 34.4, "P": 33.2}}, "structure": {"cell": {"a": 4.126, "c": 10.062}, "sites": [["K", "2g", 0, 0, 0.247], ["Zn", "1c", "1/3", "2/3", 0], ["Zn", "1f", "2/3", "1/3", 0.5], ["As", "1d", "1/3", "2/3", 0.5], ["P", "1e", "2/3", "1/3", 0]], "relaxed_in": "r²SCAN+rVV10", "starting_structure": "a calculated one from the Open Quantum Materials Database"}, "ground_state": {"method": "r²SCAN+rVV10", "program": "our DFT code", "energy_above_hull_meV_per_atom": 7, "magnetic_order": "none"}, "notes_on_the_results": {"notes": ["The remaining notes are on the crystal's structure and ground state.", "At its size, the gap in r²SCAN+rVV10 is typically 20 to 40% too narrow, by our tests, and can be under half the real one."]}, "run_times": {"this_property": ["Our DFT code, r²SCAN+rVV10 single point with Bader charges (6 atoms, 324 k-points): 25 s on 4 vCPUs (Intel Xeon)."]}}